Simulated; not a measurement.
{"formula": "Ce2O2Te", "space_group": "I4/mmm", "property": "phonon spectrum", "method": {"name": "harmonic phonons by finite displacements in r²SCAN", "program": "The DFT code for the forces and phonopy 4.13 for the interpolation, with our own scripts for the force constants and sums", "known_error": "Our tests against measurement had no spectrum whose electrons changed their state."}, "notes": ["Wavevectors q are in the reciprocal axes of the conventional cell.", "The values leave out spin–orbit coupling.", "The remaining notes are on the crystal's structure and ground state.", "r²SCAN leaves the 4f electron of trivalent Ce at the Fermi level, which can make an insulator a metal. A partly filled 4f shell has several states in r²SCAN, and a calculation can end in one that is up to 0.1 eV per atom above the lowest.", "Beside the open 4f shell of trivalent Ce, Eu or Yb, the gap in r²SCAN usually opens at the 4f levels, and was 4 to 8 times too narrow in our tests on five oxides.", "r²SCAN can choose the wrong magnetic order, or give one to a crystal that really has none."], "caution": "Some of these results are doubtful; see the notes after them.", "structure": {"cell": {"a": 4.079, "c": 12.968}, "sites": [["Ce", "4e", 0, 0, 0.3414], ["O", "4d", 0, 0.5, 0.25], ["Te", "2a", 0, 0, 0]], "relaxed_in": "r²SCAN", "starting_structure": "a measured one from the Crystallography Open Database"}, "values": {"has_imaginary_modes": null, "highest_frequency_cm-1": null, "mean_frequency_cm-1": null, "zero_point_energy_meV_per_atom": null, "vibrational_entropy_J_per_K_mol_atoms": null, "isochoric_heat_capacity_J_per_K_mol_atoms": null}, "ground_state": {"method": "r²SCAN", "program": "dft", "energy_above_hull_meV_per_atom": 0, "magnetic_order": "ferromagnetic", "kind_of_order_is_decided_in_this_method": false}, "notes_on_the_results": {"notes": ["The spectrum isn't settled, since shifts of the atoms by about 0.003 Å changed the energy or the moments by more than harmonic forces allow.", "So the following numbers, which the forces give all the same, don't count as values. They may be far off, and show neither that the crystal is stable nor that it would distort. They were found by frozen waves at 6 distinct wavevectors, interpolated by phonopy from a superlattice that is at least 8 Å across. Its magnetic state has less symmetry than its space group, as has any distortion that comes with it, which can split modes, and where it makes two kinds of one named point, the softer is listed. The lowest mode is 139i cm⁻¹ at the zone-boundary point q = (0, 0, 1).", "At Γ the optical modes are at 45, 73, 90, 97, 118, 193, 194, 300, 300, 393, 409 and 428 cm⁻¹. The whole spectrum's top is 505 cm⁻¹.", "On the zone's boundary, where a wave doubles the cell, the lowest mode at each point is 139i cm⁻¹ at q = (0, 0, 1), 96i cm⁻¹ at q = (1/2, 0, 1/2) and 80 cm⁻¹ at q = (1/2, 1/2, 0).", "With every imaginary mode, which is 4.1% of all, taken as a real one of the same size, the sums over the zone give a mean frequency of 204 cm⁻¹, a zero-point energy of 37.9 meV per atom, and at 298 K an entropy of 33.4 and a heat capacity of 22.4 J/(K·mol of atoms).", "The remaining notes are on the crystal's structure and ground state.", "A distortion to a lower symmetry strains the crystal by up to 0.6% and shifts atoms by up to 0.03 Å, which is averaged out in the structure that is given."]}, "run_times": {"this_property": ["r²SCAN single point, 49 runs (spin-polarised): from 4.2 min (5 atoms, 768 k-points) to 40 min (10 atoms, 384 k-points) on 16 vCPUs (AMD EPYC), summing to 14 h.", "r²SCAN single point, with its SCF unconverged, 24 runs (spin-polarised): from 4.8 min (5 atoms, 768 k-points) to 32 min (10 atoms, 384 k-points) on 16 vCPUs (AMD EPYC), summing to 3.8 h.", "phonopy, phonon spectrum and thermal properties from given force constants (5 atoms): 2 s on 4 vCPUs (AMD EPYC).", "Together these used 278 vCPU-hours."]}}